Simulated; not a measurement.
{"formula": "C14H8I2", "space_group": "C2/c", "property": "orbital make-up of the electronic states", "method": {"name": "r²SCAN+rVV10, with Löwdin's projections of the states", "program": "our DFT code", "known_error": "In our tests on 61 crystals, our DFT code and VASP agreed within 0.05 eV on a centre and 1 point on a share nine times in ten, but another choice of orbitals often changes a share by 10 to 60% of itself, and typically moves a centre by 0.1 eV, or by 0.3 for an early metal's d and 0.7 for a metal's p."}, "notes": ["Our DFT code projects the states on free atoms' orbitals, made orthogonal by Löwdin's method, and our own script averages over energy, so counts and shares are approximate.", "A shell's centre is the mean energy of the middle 80% of its filled states, over all its element's atoms, and its marks are the means around their 10% and 90% points. Its count includes its share of the bonds, so a formally empty shell has one too.", "Energies are from the valence-band top, and states are counted down to −12 eV, or −17 for C 2p and I 5p. A shell may have gaps between its marks, so its centre is a mean and needn't be a level. Weight in a distant band can pull a mark far out, and the centre too.", "The shares of the highest filled and the lowest empty state are means over any states that are degenerate with them. Those within 0.3 eV can differ, since a flatter band nearby can outweigh that state.", "The rest of the states lies in shells that aren't named, such as most elements' outer s, or in no orbital, as between the atoms.", "These states are calculated without spin–orbit coupling, which would split I 5p.", "The remaining notes are on the crystal's structure and ground state.", "In a crystal of molecules, the gap in r²SCAN+rVV10 was typically 35 to 45% narrower than by G₀W₀ in our tests."], "values": {"filled_shells": {"C 2p": {"electrons_per_atom": 3.1, "centre_eV": null, "lower_mark_eV": null, "upper_mark_eV": -1.3}, "H 1s": {"electrons_per_atom": 0.7, "centre_eV": -5.99, "lower_mark_eV": -9.9, "upper_mark_eV": -3.4}, "I 5p": {"electrons_per_atom": 5.0, "centre_eV": -2.07, "lower_mark_eV": -5.1, "upper_mark_eV": -0.7}}, "shares_within_0.3_eV_of_the_valence_band_top_percent": {"C 2p": 78, "I 5p": 21, "the rest": 1}, "shares_within_0.3_eV_of_the_conduction_band_bottom_percent": {"C 2p": 64, "I 5p": 21, "H 1s": 1, "the rest": 14}, "shares_of_the_highest_filled_state_percent": {"C 2p": 54, "I 5p": 46, "the rest": 1}, "shares_of_the_lowest_empty_state_percent": {"C 2p": 69, "I 5p": 18, "H 1s": 1, "the rest": 12}}, "structure": {"cell": {"a": 17.833, "b": 9.457, "c": 7.231, "beta": 110.41}, "sites": [["C", "8f", 0.0386, 0.1913, 0.3145], ["C", "8f", 0.0408, 0.0686, 0.818], ["C", "8f", 0.0812, 0.0617, 0.3846], ["C", "8f", 0.0822, 0.1955, 0.8887], ["C", "8f", 0.1601, 0.1957, 0.0172], ["C", "8f", 0.1612, 0.0581, 0.5154], ["C", "8f", 0.2, 0.0677, 0.0804], ["H", "8f", 0.0523, 0.2958, 0.843], ["H", "8f", 0.1904, 0.295, 0.0701], ["H", "8f", 0.1925, 0.1567, 0.5656], ["H", "8f", 0.2387, 0.4326, 0.8181], ["I", "8f", 0.0989, 0.3822, 0.4212]], "relaxed_in": "r²SCAN+rVV10", "starting_structure": "a measured one from the Crystallography Open Database"}, "ground_state": {"method": "r²SCAN+rVV10", "program": "our DFT code", "energy_above_hull_meV_per_atom": 190, "magnetic_order": "none"}, "notes_on_the_results": {"notes": ["Part of C 2p lies far down, among the s bands, which pull its lower mark down to −11.9 eV, and can pull its centre too, which comes out at −5.48 eV, so neither is given as a value."]}, "run_times": {"this_property": ["Our DFT code, r²SCAN+rVV10 single point with density of states (48 atoms, 36 k-points, 392-point k-mesh for the density of states): 2.9 min on 16 vCPUs (Intel Xeon)."]}}